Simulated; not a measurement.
{"formula": "Rb2VF5", "space_group": "P4/mmm", "property": "relaxed structure and formation energy", "method": {"name": "r²SCAN+U (U = 1 eV on V)", "program": "dft", "known_error": "On oxides and halides with a U in our tests, it missed measured formation enthalpies by 0.03 eV per atom and volumes by 1% on average. Its competing phases and elements may have used any of our builds. Put on one zero, their energies agreed within 0.13 meV per atom in nine of ten, but about one magnetic run in fifty ended in another state."}, "notes": ["A learned potential took the relaxation's first steps, and DFT finished it. No distortion of lower symmetry was looked for, except any that an order of spins or orbitals brings, so the crystal may be unstable against one.", "The hull is built from a list of measured and predicted phases of these elements, in the same method. Most of those were relaxed by a learned potential and then loosely by DFT, which in a few left the potential's cell as it was.", "The energies of the metals with a U, and of O₂, F₂ and Cl₂, each have a shift that is fitted to measured formation enthalpies.", "In our tests on fluorides of Cr and Co, the method favoured the metal's higher valence by about 0.2 eV per metal atom, which bears on the energy above the hull.", "A label such as F1 counts that element's sites, in the structure's order.", "The formation energy is relative to bcc Rb, V's fitted energy and F₂'s fitted energy.", "Its gap is called direct or indirect in the zone of the magnetic cell, which is twice as large as the crystal's primitive cell and folds its bands.", "In our tests on five chlorides and bromides, the gap in r²SCAN with a U was up to 1.5 eV too narrow. We have tested no fluoride, whose gap may be several eV too narrow.", "r²SCAN+U can choose the wrong magnetic order, or give one to a crystal that really has none."], "caution": "Some of these results are doubtful; see the notes after them.", "values": {"formation_energy_eV_per_atom": -3.19, "energy_above_hull_meV_per_atom": 0, "band_gap_eV": 2.03, "gap_is_direct": false, "least_direct_gap_eV": 2.05, "density_g_per_cm3": 3.46, "volume_Å3_per_atom": 19.02, "magnetic_order": "antiferromagnetic", "kind_of_order_is_decided_in_this_method": true, "net_moment_μB_per_formula_unit": 0.0, "dimensions_of_bonding": 3, "is_polar": false, "nearest_neighbours_Å": {"V–F": 1.91, "Rb–F": 2.97}, "neighbours": {"Rb": "10 F (8 at 2.97 and 2 at 3.09 Å)", "V": "6 F (4 at 1.91 and 2 at 2.00 Å) [VF₆ octahedron]", "F1": "2 V at 2.00 Å (180° apart) and 4 Rb at 3.09 Å", "F2": "1 V at 1.91 Å and 4 Rb at 2.97 Å"}, "shortest_distances_of_other_pairs_Å": {"Rb–V": 3.68, "Rb–Rb": 3.99, "V–V": 3.99}, "lowest_mixture_of_other_formulas": [{"formula": "Rb3VF6", "space_group": "P2_1/c", "share_of_atoms": 0.625, "formation_energy_eV_per_atom": -3.147, "structure_is_by_analogy": true}, {"formula": "RbVF4", "space_group": "Pbcm", "share_of_atoms": 0.375, "formation_energy_eV_per_atom": -3.214, "structure_is_by_analogy": true}], "energy_above_that_mixture_meV_per_atom": -17}, "structure": {"cell": {"a": 6.173, "c": 3.994}, "sites": [["Rb", "2e", 0, 0.5, 0.5], ["V", "1a", 0, 0, 0], ["F", "1b", 0, 0, 0.5], ["F", "4j", 0.2189, 0.2189, 0]], "relaxed_in": "r²SCAN+U (U = 1 eV on V)", "before_relaxation": {"source": "a calculated one, made by putting other elements into a structure from the Materials Project or the Crystallography Open Database and relaxing it with the learned potential PET-OMat", "space_group": "P4/mmm", "cell": {"a": 6.34, "c": 4.072}, "sites": [["Rb", "2e", 0, 0.5, 0.5], ["V", "1a", 0, 0, 0], ["F", "1b", 0, 0, 0.5], ["F", "4j", 0.2171, 0.2171, 0]]}}, "notes_on_the_results": {"notes": ["Through its 6 F, V shares corners with 2 V (V–F–V 180°). That count leaves out Rb.", "Another structure of this formula, one built by analogy with a form of Li₂VF₅, in space group C2/c, lies 19 meV per atom above the crystal.", "The relaxed crystal is itself among the listed phases, one built by analogy with a form of Rb₂MnF₅.", "Occupations of the d shells' natural orbitals, out of 1 for each spin, with U = 1 eV on V: V, majority 0.99 × 2, 0.24, 0.16, 0.13 and minority 0.20, 0.15, 0.10, 0.07 × 2.", "The electrons with a U may settle in several states, and this is the lowest that a search found in this cell."]}, "run_times": {"relaxation_and_ground_state": ["r²SCAN+U single point, 16 runs: from 6 s (8 atoms, 48 k-points, light settings) to 15 s (16 atoms, 5×5×5 k-mesh, spin-polarised) on 4 vCPUs (AMD EPYC), summing to 2.5 min.", "r²SCAN+U search for the lowest filling of the orbitals, 2 runs (spin-polarised, light settings): 5 s (16 atoms, 2×2×2 k-mesh) and 16 s (8 atoms, 16 k-points) on 4 vCPUs (AMD EPYC).", "r²SCAN+U relaxation (8 atoms, 54 k-points, spin-polarised, 6 steps): 14 s on 4 vCPUs (AMD EPYC).", "r²SCAN+U relaxation (16 atoms, 5×5×5 k-mesh, spin-polarised, 4 steps): 12 s on 16 vCPUs (AMD EPYC).", "r²SCAN+U single point with band energies, 2 runs (16 atoms, 5×5×5 k-mesh, spin-polarised): 10 s (bands at 23 k-points) and 28 s (bands at 37 k-points) on 16 vCPUs.", "Together these used 25 vCPU-minutes."]}}